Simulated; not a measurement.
{"formula": "CrRh5Zn2", "space_group": "I4/mmm", "property": "magnetic ordering temperature, exchange couplings and magnons", "method": {"name": "r²SCAN linear response, with a classical Monte Carlo", "program": "The DFT code and UppASD 6.0.2"}, "notes": ["The spins are turned slightly, with all the electrons free to relax, and the energy is mapped on E = −Σ J e·e over pairs of unit vectors, so a positive J favours parallel spins.", "The Curie–Weiss temperature is much rougher than an ordering temperature, and can have the wrong sign where couplings compete.", "A coupling's neighbours are the number of such pairs that an atom of its first site has, on average.", "An element's sites are numbered as they come in the structure.", "The remaining notes are on the crystal's structure and ground state.", "r²SCAN puts the magnetic metals Cr, Fe and Co too low in energy beside many of their compounds, so one that has been made can seem unstable, most of all where that element is among its competing phases.", "r²SCAN can give a metal moments that are too large, or that the real one lacks, and can choose the wrong order."], "caution": "Some of these results are doubtful; see the notes after them.", "structure": {"cell": {"a": 3.891, "c": 14.235}, "sites": [["Cr", "2a", 0, 0, 0], ["Rh", "2b", 0, 0, 0.5], ["Rh", "8g", 0, 0.5, 0.1257], ["Zn", "4e", 0, 0, 0.2495]], "relaxed_in": "r²SCAN", "starting_structure": "a calculated one from the Alexandria database"}, "values": {"curie_temperature_K": 380, "mean_field_temperature_K": 492, "curie_weiss_temperature_K": 492, "model_keeps_the_order": true, "magnon_bandwidth_meV": 230, "mean_spins_with_what_they_induce_μB": {"Cr": 1.83}, "chief_couplings": [{"pair": "Cr–Cr", "distance_Å": 3.89, "neighbours": 4, "J_meV": 9.2}, {"pair": "Cr–Cr", "distance_Å": 5.5, "neighbours": 4, "J_meV": 19.0}, {"pair": "Cr–Cr", "distance_Å": 7.63, "neighbours": 8, "J_meV": 3.4}, {"pair": "Cr–Cr", "distance_Å": 7.78, "neighbours": 4, "J_meV": -1.5}, {"pair": "Cr–Cr", "distance_Å": 8.7, "neighbours": 8, "J_meV": -1.9}, {"pair": "Cr–Cr", "distance_Å": 9.41, "neighbours": 16, "J_meV": 0.37}, {"pair": "Cr–Cr", "distance_Å": 16.51, "neighbours": 4, "J_meV": -1.1}]}, "ground_state": {"method": "r²SCAN", "program": "dft", "energy_above_hull_meV_per_atom": 46, "magnetic_order": "ferromagnetic"}, "notes_on_the_results": {"notes": ["In this calculation it is a metal. The moments on Rh1 (0.19 μB) and Rh2 (0.14 μB) count as induced, and not as spins. Induced moments are by Hirshfeld's partitioning.", "All of one atom's couplings add up to: Cr +127 meV. The model fades them out between 12 and 24 Å, and each sum is of the faded ones, though the chief couplings are given whole.", "In the model this order is stable against every small turn, so no spiral, canting or other order lies lower.", "The magnons are from linear spin-wave theory without anisotropy, and the stiffness D of ħω = Dq² is 550 meV Å², the geometric mean of three principal values that run from 410 to 1000. That is an exchange stiffness A of 3.7 pJ/m. But the long waves depend too much on distant couplings for that to be given as a value. The higher magnons would be broadened by the electrons' spin flips.", "The response is on a k-mesh of 1,125 points, with a smearing of 0.1 eV.", "A metal's distant couplings converge slowly. In our test on 142 metals of up to 16 atoms, by the force theorem, a k-mesh 1.5 times as fine, with the couplings faded out by 36 Å, changed the mean-field temperature by a median 1%. It changed those stiffnesses and magnon speeds that we would give as values by a median 3%, and one in ten by over 14%, and it reversed the order's stability against small turns in 9 of the metals."]}, "run_times": {"this_property": ["r²SCAN single point (8 atoms, 147 k-points, spin-polarised, light settings): 8 s on 4 vCPUs (AMD EPYC).", "r²SCAN single point with exchange couplings (8 atoms, 1,125 k-points, spin-polarised): 23 min on 4 vCPUs (Intel Xeon).", "UppASD, classical Heisenberg Monte Carlo temperature scan with the model's ground state and spin waves (1 spin and 265 couplings per cell, supercells of some thousands of spins): 5.8 min on 2 vCPUs (Intel Xeon).", "Together these used 1.7 vCPU-hours."]}}